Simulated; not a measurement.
{"formula": "Cu2HgSnS4", "space_group": "I-42m", "property": "point defect", "of": {"defect": "La on Hg's site"}, "method": {"name": "HSE06 supercell at one k-point, with the atoms held where r²SCAN left them after a search in PBEsol, and corrected for its size", "program": "VASP 6.6.1, with our DFT code for the band gap and the permittivities, and pydefect 0.10.1 for the correction", "known_error": "Twenty donors' levels were 0.13 eV from measured ones on average, but the eight deeper than 0.1 eV were 0.3 off and the worst 1.2; those tests had no host whose gap r²SCAN closes."}, "notes": ["Where La has a partly filled d or f shell, its levels are less sure, since its structures and spins are r²SCAN's, and a hybrid too can misplace such a shell.", "A shallow level's depth isn't the hybrid's own, since the model takes its mass and permittivity from the study in r²SCAN.", "The remaining notes are on the crystal's structure and ground state.", "r²SCAN puts Cu's and Ag's filled d levels too high, so such a compound's gap is typically 0.6 to 1.1 eV too narrow, and can close."], "caution": "Some of these results are doubtful; see the notes after them.", "structure": {"cell": {"a": 5.587, "c": 10.934}, "sites": [["Cu", "4d", 0, 0.5, 0.25], ["Hg", "2a", 0, 0, 0], ["Sn", "2b", 0, 0, 0.5], ["S", "8i", 0.2399, 0.2399, 0.3588]], "relaxed_in": "r²SCAN", "starting_structure": "a calculated one from the Materials Project"}, "values": {"host_band_gap_eV": 0.69, "stable_charges": [1, 0], "transition_levels": [{"charges": "+1/0", "above_valence_band_eV": 0.69, "below_conduction_band_eV": 0.0, "kind": "shallow donor"}]}, "ground_state": {"method": "r²SCAN", "program": "our DFT code", "energy_above_hull_meV_per_atom": 6, "magnetic_order": "none"}, "notes_on_the_results": {"notes": ["Charges from +1 to −1 were calculated, in a supercell of 48 atoms whose images lie 10.4 Å apart. There, at one mean-value k-point, away from Γ, VASP relaxed seven defect structures with PBEsol, and then, with r²SCAN, the best at each charge that the defect held. A relaxation stops, often at its first step in the second functional, once it is predicted to gain under 4 meV more in the first or 8 meV in the second, and that gain is counted. One that runs out of steps may have up to 50 meV left. The size correction (after Kumagai and Oba) uses a static permittivity of 18.3 to 18.4 by axis, from our DFT code's perturbation theory with r²SCAN. That functional gives this crystal next to no gap, so the permittivity is a rough one, from a coarse k-mesh that avoids the points of high symmetry.", "VASP then ran HSE06 on two of the defect's structures and on the perfect cell, with the atoms held. Those are the states that were stable in r²SCAN or might become so, and the hybrid hasn't tested any other charge. The valence-band top is the perfect cell's highest level, moved by r²SCAN's step from its k-point to the true top, and the gap of 0.7 eV is HSE06's by our DFT code. Spin–orbit coupling is left out, and may narrow that gap by up to a few tenths of an eV.", "As the Fermi level rises through the gap, the defect's charge goes from +1 to 0. (+1/0) is shallow: no deeper state of its electron was found, and a hydrogen-like model with a calculated band mass of 0.088 free-electron masses binds it by under 0.01 eV. No negative state was found to be stable in the gap.", "Counting from the valence-band top, the study from r²SCAN's energies, in the same gap, has (+1/0) shallow, under 0.01 eV from the conduction-band bottom by a hydrogen-like model.", "At a charge of +1, it has 4 S at 2.75 Å, where Hg had 4 S at 2.57 Å.", "In HSE06 some of the charge is in a band at a charge of 0, so that state is left out.", "These further numbers aren't settled. A state at a charge of 0 isn't counted, since some of the charge is in a band. If it is counted, then by HSE06's own states, at +1 and 0, (+1/0) lies 0.90 eV inside the conduction band. The energy of so spread an electron depends on the cell. At its one k-point, the perfect crystal's lowest empty level lies 1.09 eV above the conduction-band bottom, and the electron gains up to 0.13 eV by exchange with itself.", "A DX centre isn't ruled out, since the search has missed that deep state of charge −1 in other such donors. With so narrow a gap in r²SCAN the bands are far from parabolic, so the band mass is rough, and so is a shallow level's depth. Only the nearest neighbours are listed, so longer bonds may be left out.", "In r²SCAN the crystal's bands meet or nearly do, so its step to the valence-band top is rough."]}, "run_times": {"this_property": ["Our DFT code, r²SCAN single point (8 atoms, 75 k-points): 6 s on 4 vCPUs (AMD EPYC).", "Our DFT code, HSE06 single point with band energies, 2 runs (8 atoms, 5×5×5 k-mesh): 45 s (bands at 1 k-point) and 64 s (bands at 3 k-points) on 16 vCPUs (AMD EPYC).", "Our DFT code, HSE06 single point (8 atoms, 5×5×5 k-mesh): 38 s on 16 vCPUs (AMD EPYC).", "Our DFT code, r²SCAN single point with band energies (8 atoms, 147 k-points, bands at 4 k-points): 13 s on 4 vCPUs (Intel Xeon).", "Our DFT code, r²SCAN DFPT permittivity and Born charges with their ground state (8 atoms, 75 k-points): 9.5 min on 4 vCPUs (AMD EPYC).", "Our DFT code, r²SCAN DFPT Γ-point phonons with their ground state (8 atoms, 75 k-points): 7.8 min on 16 vCPUs (AMD EPYC).", "pydefect, finite-size charge corrections, 7 runs: 2 to 3 s each on 4 vCPUs (AMD EPYC), summing to 16 s.", "Its runs, timed or not, include those on the perfect crystal, and the semilocal search for the defect's structures."]}}